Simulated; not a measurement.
{"formula": "Ce2UN4", "space_group": "Pbam", "property": "electric field gradients and quadrupole couplings", "method": {"name": "r²SCAN", "program": "dft", "known_error": "In our tests on 74 crystals, none a known magnet or with a U, 83 quadrupole couplings lay typically 10% from the measured ones, but small ones can be far off, and in four salts with nearly degenerate d orbitals Fe's Mössbauer splittings were mostly 1.6 to 3 times too large."}, "notes": ["The gradients are for atoms at rest. Vzz is the tensor's principal value of largest size. A coupling is the size of eQVzz/h, for the isotope's tabulated quadrupole moment Q (Stone, IAEA, INDC(NDS)-0833, 2021). A site's number counts its element's sites in the structure's order.", "Spin–orbit coupling is left out, which can move the gradients at and beside Ce and U. In our tests it moved some heavy elements' by next to nothing, and Bi's in Bi₂Se₃ by over half.", "The gradients are those of the magnetic state, whose order, uneven filling of the orbitals or slight distortion can give a site a gradient or an asymmetry that the structure's symmetry forbids. Where it makes a site's atoms differ, the largest is given. An NQR line leaves out the hyperfine field of that order, which would split it.", "The remaining notes are on the crystal's structure and ground state.", "r²SCAN leaves the 4f electron of trivalent Ce at the Fermi level, which can make an insulator a metal. A partly filled 4f shell has several states in r²SCAN, and a calculation can end in one that is up to 0.1 eV per atom above the lowest.", "A partly filled 5f shell has several states in r²SCAN, and a calculation can end in one that is up to 0.1 eV per atom above the lowest, with another gap and another ranking of the magnetic orders. In our tests, r²SCAN's volumes for metals with moments on uranium ran from 4% too small to 7% too large. In our tests against measurement, r²SCAN bound U₂N₃ too strongly, by 0.12 to 0.15 eV per atom, though it had UN's formation energy right.", "DFT can miss strong correlation in the 5f bands of uranium, so the real states at the Fermi level may be quite different.", "r²SCAN can give a metal moments that are too large, or that the real one lacks, and can choose the wrong order."], "caution": "The crystal's structure or ground state is in some doubt; see the notes after the results.", "structure": {"cell": {"a": 5.94, "b": 10.166, "c": 3.576}, "sites": [["Ce", "4g", 0.0594, 0.3243, 0], ["U", "2b", 0, 0, 0.5], ["N", "4g", 0.2313, 0.042, 0], ["N", "4h", 0.1485, 0.8123, 0.5]], "relaxed_in": "r²SCAN", "starting_structure": "a calculated one from the Alexandria database"}, "values": {"sites": {"Ce": {"Vzz_1e21_V_per_m2": null}, "U": {"Vzz_1e21_V_per_m2": null}, "N1": {"Vzz_1e21_V_per_m2": 0.93, "asymmetry": 0.61, "Vzz_axis": "towards a neighbouring Ce", "isotope": "14N", "quadrupole_coupling_size_MHz": 0.458, "highest_NQR_line_MHz": 0.413}, "N2": {"Vzz_1e21_V_per_m2": 0.49, "asymmetry": 0.77, "Vzz_axis": "at 88° to its shortest bond (to U)", "isotope": "14N", "quadrupole_coupling_size_MHz": 0.241, "highest_NQR_line_MHz": 0.227}}}, "ground_state": {"method": "r²SCAN", "program": "dft", "energy_above_hull_meV_per_atom": 0, "magnetic_order": "ferromagnetic"}, "notes_on_the_results": {"notes": ["In 10²¹ V/m², Vzz comes out as −10.5 (asymmetry 0.12) at Ce and +50.3 (asymmetry 0.62) at U. That isn't given as a value, since the f shell may be partly filled, and this calculation can't be relied on for which of its orbitals are filled.", "By Löwdin's projections, N1's p orbital along the axis of Vzz holds 1.33 electrons, and the two across it 1.33 each on average; N2's p orbital along the axis of Vzz holds 1.34 electrons, and the two across it 1.33 each on average. These counts move charge from anions to cations, so they compare only between sites with like neighbours, and to about 0.03 electron. In our tests an imbalance of under 0.2 electron followed the gradient poorly.", "The remaining notes are on the crystal's structure and ground state.", "The ground state's moments on uranium are the spins alone, without the orbital moments that spin–orbit coupling brings. The real moments on uranium, and their order, may be quite different, and in many such metals they vanish."]}, "run_times": {"this_property": ["r²SCAN single point with electric field gradients, 2 runs (14 atoms, spin-polarised): 3.0 min (432 k-points) and 3.2 min (900 k-points) on 16 vCPUs (Intel Xeon).", "r²SCAN single point (14 atoms, 480 k-points, spin-polarised): 2.5 min on 16 vCPUs (Intel Xeon).", "Together these used 2.3 vCPU-hours."]}}